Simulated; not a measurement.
{"formula": "Ag2ScAsSe4", "space_group": "Imma", "property": "phonon spectrum", "method": {"name": "harmonic phonons by finite displacements in r²SCAN", "program": "Our DFT code for the forces and phonopy 4.13 for the interpolation, with our own scripts for the force constants and sums", "known_error": "In our tests of r²SCAN, 11 of 136 crystals with a measured structure had an imaginary mode, and in 7 crystals whose lowest mode was at 20i to 73i cm⁻¹, VASP's lay within 9 cm⁻¹ of it."}, "notes": ["The force constants are from frozen waves at 5 distinct wavevectors, on a superlattice that is at least 15 Å across.", "The zone's boundary is listed only where a wave doubles the cell.", "In a metal an imaginary mode can depend on the functional: in our test on a compound without moments, one of about 70i cm⁻¹ in r²SCAN was a real 75 in PBEsol.", "The k-points can move a metal's low modes far: in our tests a denser mesh raised one by half in one metal, and made a large imaginary one real in another.", "The dispersion's lines are in the reciprocal axes of the conventional cell, and run from Γ up to the wave that doubles the primitive cell. A point with * is interpolated, which is least sure for the lowest branches, and can make a real mode imaginary. Without the LO–TO splitting, its longitudinal modes may be too low at ζ = 0, and any interpolated point is less sure.", "A negative frequency is an imaginary one.", "Wavevectors q are in the reciprocal axes of the conventional cell.", "The remaining notes are on the crystal's structure and ground state.", "r²SCAN puts Cu's and Ag's filled d levels too high, so such a compound's gap is typically 0.6 to 1.1 eV too narrow, and can close."], "caution": "Some of these results are doubtful; see the notes after them.", "values": {"has_imaginary_modes": true, "most_imaginary_frequency_cm-1": -107, "most_imaginary_at": "q = (0, 1/2, 1/2)", "highest_frequency_cm-1": 256, "optical_frequencies_at_gamma_cm-1": [-72, 21, 36, 39, 39, 40, 42, 43, 44, 51, 57, 66, 69, 70, 86, 86, 90, 90, 92, 99, 105, 111, 112, 119, 119, 119, 122, 122, 123, 126, 127, 128, 146, 150, 152, 153, 157, 169, 179, 179, 193, 224, 225, 242, 249], "frequencies_at_zone_boundary_cm-1": {"q = (0, 1/2, 1/2)": [-107, -88, -65, 40, 46, 46, 49, 50, 51, 51, 57, 58, 60, 60, 65, 66, 73, 73, 76, 76, 81, 87, 92, 97, 104, 121, 125, 127, 132, 133, 133, 140, 140, 143, 144, 147, 149, 152, 154, 164, 173, 178, 199, 200, 206, 212, 240, 240], "q = (0, 0, 1)": [-77, -10, 25, 33, 33, 38, 39, 40, 41, 44, 51, 57, 57, 61, 74, 74, 77, 91, 95, 98, 103, 104, 106, 108, 109, 114, 122, 123, 125, 126, 127, 128, 133, 142, 145, 145, 146, 152, 154, 167, 174, 178, 182, 190, 204, 218, 233, 241], "q = (1/2, 0, 1/2)": [-73, -64, -64, -61, 44, 48, 48, 51, 54, 55, 55, 58, 58, 60, 63, 64, 64, 69, 77, 89, 97, 98, 105, 105, 109, 110, 118, 127, 129, 133, 134, 137, 138, 143, 143, 148, 148, 150, 156, 162, 166, 176, 178, 190, 212, 213, 230, 256], "q = (1/2, 1/2, 0)": [28, 28, 30, 30, 40, 40, 46, 46, 50, 50, 51, 51, 56, 56, 72, 72, 80, 80, 97, 97, 102, 102, 109, 109, 113, 113, 122, 122, 126, 126, 127, 127, 132, 132, 139, 139, 149, 149, 158, 158, 166, 166, 211, 211, 217, 217, 220, 220]}, "dispersion_cm-1": {"(ζ, 0, 0)": {"ζ = 0": [-72, 0, 0, 0, 21, 36, 39, 39, 40, 42, 43, 45, 51, 57, 66, 69, 70, 86, 86, 90, 91, 92, 99, 105, 111, 112, 119, 119, 119, 122, 122, 123, 126, 127, 128, 146, 150, 152, 153, 157, 169, 179, 179, 193, 224, 225, 242, 249], "ζ = 1/2*": [-64, -58, 30, 36, 38, 41, 45, 47, 48, 53, 60, 62, 63, 63, 64, 65, 76, 82, 84, 84, 87, 93, 98, 104, 104, 110, 114, 120, 124, 129, 130, 135, 139, 140, 141, 144, 148, 149, 155, 156, 167, 173, 176, 193, 212, 220, 232, 251], "ζ = 1": [-77, -10, 25, 33, 33, 38, 39, 40, 41, 44, 51, 57, 57, 61, 74, 74, 77, 91, 95, 98, 103, 104, 106, 108, 109, 114, 122, 123, 125, 126, 127, 128, 133, 142, 145, 145, 146, 152, 154, 167, 174, 178, 182, 190, 204, 218, 233, 241]}, "(0, ζ, 0)": {"ζ = 0": [-72, 0, 0, 0, 21, 36, 39, 39, 40, 42, 43, 45, 51, 57, 66, 69, 70, 86, 86, 90, 91, 92, 99, 105, 111, 112, 119, 119, 119, 122, 122, 123, 126, 127, 128, 146, 150, 152, 153, 157, 169, 179, 179, 193, 224, 225, 242, 249], "ζ = 1/2*": [-107, 15, 20, 34, 38, 40, 44, 45, 52, 56, 58, 58, 59, 62, 64, 69, 69, 70, 70, 78, 78, 88, 95, 99, 103, 111, 118, 119, 122, 134, 134, 135, 141, 141, 142, 146, 147, 153, 154, 167, 170, 172, 199, 205, 214, 223, 227, 237], "ζ = 1": [-77, -10, 25, 33, 33, 38, 39, 40, 41, 44, 51, 57, 57, 61, 74, 74, 77, 91, 95, 98, 103, 104, 106, 108, 109, 114, 122, 123, 125, 126, 127, 128, 133, 142, 145, 145, 146, 152, 154, 167, 174, 178, 182, 190, 204, 218, 233, 241]}, "(0, 0, ζ)": {"ζ = 0": [-72, 0, 0, 0, 21, 36, 39, 39, 40, 42, 43, 45, 51, 57, 66, 69, 70, 86, 86, 90, 91, 92, 99, 105, 111, 112, 119, 119, 119, 122, 122, 123, 126, 127, 128, 146, 150, 152, 153, 157, 169, 179, 179, 193, 224, 225, 242, 249], "ζ = 1/2*": [-66, -34, 11, 19, 26, 29, 37, 37, 44, 45, 54, 54, 55, 57, 60, 62, 69, 80, 80, 87, 88, 96, 101, 102, 110, 111, 113, 119, 122, 122, 128, 134, 142, 142, 143, 151, 153, 156, 158, 167, 168, 173, 173, 191, 217, 223, 238, 245], "ζ = 1": [-77, -10, 25, 33, 33, 38, 39, 40, 41, 44, 51, 57, 57, 61, 74, 74, 77, 91, 95, 98, 103, 104, 106, 108, 109, 114, 122, 123, 125, 126, 127, 128, 133, 142, 145, 145, 146, 152, 154, 167, 174, 178, 182, 190, 204, 218, 233, 241]}}, "density_of_states": {"bin_width_cm-1": 20, "percent_of_modes": [1, 5, 17, 10, 10, 9, 13, 12, 7, 3, 5, 3, 2], "percent_imaginary": 4.8}, "mean_frequency_cm-1": null, "zero_point_energy_meV_per_atom": null, "vibrational_entropy_J_per_K_mol_atoms": null, "isochoric_heat_capacity_J_per_K_mol_atoms": null}, "structure": {"cell": {"a": 7.867, "b": 7.882, "c": 11.195}, "sites": [["Ag", "4a", 0, 0, 0], ["Ag", "4c", 0.25, 0.25, 0.25], ["Sc", "4b", 0, 0, 0.5], ["As", "4d", 0.25, 0.25, 0.75], ["Se", "8h", 0, 0.0091, 0.7443], ["Se", "8i", 0.2388, 0.25, 0.5076]], "relaxed_in": "r²SCAN", "starting_structure": "a calculated one from the Alexandria database"}, "ground_state": {"method": "r²SCAN", "program": "our DFT code", "energy_above_hull_meV_per_atom": 62, "magnetic_order": "none"}, "notes_on_the_results": {"notes": ["With so small a gap the electrons are smeared by 0.15 eV, as a metal's are, which can put some of them across it.", "The band gap in r²SCAN is too small for Born charges, so the LO–TO splitting is left out near Γ, and the top of each band of modes may be too low. So may the highest frequency, and any gap between the bands may be too wide or not be real.", "There are imaginary modes at 4 of the 5 wavevectors that were calculated. The lowest calculated mode is 107i cm⁻¹ at q = (0, 1/2, 1/2). It has 54% of its kinetic energy on Se and 46% on As, and moves the atoms mostly along a. As moves furthest. So the crystal, as calculated, would distort at 0 K, unless zero-point motion prevents it. Heat can make such a structure stable, which harmonic phonons can't show.", "The sums over the modes don't count as values, since they need every mode to be real. With every imaginary mode, which is 4.8% of all, taken as a real one of the same size, the sums over the zone give a mean frequency of 110 cm⁻¹, a zero-point energy of 20.5 meV per atom, and at 298 K an entropy of 44.9 and a heat capacity of 24.2 J/(K·mol of atoms).", "It's calculated as a metal, without LO–TO splitting, so if the real crystal has a gap, the top of each band of modes may be too low."]}, "run_times": {"this_property": ["Our DFT code, r²SCAN single point (16 atoms, 128 k-points): 26 s on 4 vCPUs (AMD EPYC).", "Our DFT code, r²SCAN single point, 73 runs: from 21 s (16 atoms, 128 k-points) to 2.2 min (32 atoms, 64 k-points) on 16 vCPUs, summing to 61 min.", "phonopy, phonon spectrum and thermal properties from given force constants (16 atoms): 2 s on 4 vCPUs (AMD EPYC).", "phonopy, phonon density of states from given force constants (16 atoms): 2 s on 4 vCPUs (AMD EPYC).", "phonopy, phonon dispersion from given force constants (16 atoms): 2 s on 4 vCPUs (AMD EPYC).", "Together these used 16 vCPU-hours."]}}